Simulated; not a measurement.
{"series": "S on Se in 2H-WSe₂", "what_changes": "the dopant's concentration, and with it the shape of its ordered array", "about": "These values are gathered from the members' own records, and the series may have further members that aren't given here. A pair of members is compared in the methods that have both. The methods disagree on it if two put it in opposite orders, each by more than any stated margin, and it's otherwise too close to tell if one is within that margin. Signs are counted likewise. A percentage is null where the mean size is within the margin. Agreement between methods doesn't show that they're right.", "quantities": [{"quantity": "free electrons for each dopant, with holes negative", "methods_and_checks": ["Plane-wave PAW calculations in VASP 6.6.1 (our patched build) of ordered supercells with the undoped lattice, on r²SCAN's structures (with rVV10 in a layered host), with no spin–orbit coupling. Our own script unfolds their bands onto the host's."], "members": [{"member": "1% of the Se sites (3.2×10²⁰ cm⁻³)", "r²SCAN": 0.0, "TASK": 0.0, "LAK": 0.0}, {"member": "2.08% of the Se sites (6.7×10²⁰ cm⁻³)", "HSE06": 0.0, "r²SCAN": 0.0, "TASK": 0.0, "LAK": 0.0}, {"member": "6.25% of the Se sites (2.0×10²¹ cm⁻³)", "note": "In TASK a band edge isn't well defined.", "HSE06": 0.0, "r²SCAN": 0.0, "TASK": 0.0, "LAK": 0.0}], "agreement": {"margin": 0.15, "all methods": {"on_each_member's_sign": {"agree": 0, "disagree": 0, "too_close_to_tell": 3}, "on_each_pair's_order": {"agree": 0, "disagree": 0, "too_close_to_tell": 3}}, "TASK against r²SCAN": {"on_each_member's_sign": {"agree": 0, "disagree": 0, "too_close_to_tell": 3}, "on_each_pair's_order": {"agree": 0, "disagree": 0, "too_close_to_tell": 3}, "mean_difference": 0.0, "mean_absolute_difference_as_percent_of_the_mean_size": null, "mean_absolute_difference_in_changes_between_members_as_percent_of_their_mean_size": null}, "LAK against r²SCAN": {"on_each_member's_sign": {"agree": 0, "disagree": 0, "too_close_to_tell": 3}, "on_each_pair's_order": {"agree": 0, "disagree": 0, "too_close_to_tell": 3}, "mean_difference": 0.0, "mean_absolute_difference_as_percent_of_the_mean_size": null, "mean_absolute_difference_in_changes_between_members_as_percent_of_their_mean_size": null}, "HSE06 against r²SCAN": {"on_each_member's_sign": {"agree": 0, "disagree": 0, "too_close_to_tell": 2}, "on_each_pair's_order": {"agree": 0, "disagree": 0, "too_close_to_tell": 1}, "mean_difference": 0.0, "mean_absolute_difference_as_percent_of_the_mean_size": null, "mean_absolute_difference_in_changes_between_members_as_percent_of_their_mean_size": null}}}, {"quantity": "the gap between the cell's own filled and empty bands, at the undoped lattice, in eV", "methods_and_checks": ["Plane-wave PAW calculations in VASP 6.6.1 (our patched build) of ordered supercells with the undoped lattice, on r²SCAN's structures (with rVV10 in a layered host), with no spin–orbit coupling. Our own script unfolds their bands onto the host's. It's over the k-points that were run, and counts the dopant's own bands. It's negative where they overlap, and isn't given where the carriers are clearly free or a band is partly filled."], "members": [{"member": "1% of the Se sites (3.2×10²⁰ cm⁻³)", "r²SCAN": 1.136, "TASK": 1.396, "LAK": 1.201}, {"member": "2.08% of the Se sites (6.7×10²⁰ cm⁻³)", "HSE06": 1.499, "r²SCAN": 1.137, "TASK": 1.393, "LAK": 1.2}, {"member": "6.25% of the Se sites (2.0×10²¹ cm⁻³)", "note": "In TASK a band edge isn't well defined.", "HSE06": 1.5, "r²SCAN": 1.134, "TASK": 1.338, "LAK": 1.197}], "agreement": {"margin": 0.01, "all methods": {"on_each_member's_sign": {"agree": 3, "disagree": 0}, "on_each_pair's_order": {"agree": 0, "disagree": 0, "too_close_to_tell": 3}}, "TASK against r²SCAN": {"on_each_member's_sign": {"agree": 3, "disagree": 0}, "on_each_pair's_order": {"agree": 0, "disagree": 0, "too_close_to_tell": 3}, "mean_difference": 0.24, "mean_absolute_difference_as_percent_of_the_mean_size": 21.1, "mean_absolute_difference_in_changes_between_members_as_percent_of_their_mean_size": null}, "LAK against r²SCAN": {"on_each_member's_sign": {"agree": 3, "disagree": 0}, "on_each_pair's_order": {"agree": 0, "disagree": 0, "too_close_to_tell": 3}, "mean_difference": 0.0637, "mean_absolute_difference_as_percent_of_the_mean_size": 5.6, "mean_absolute_difference_in_changes_between_members_as_percent_of_their_mean_size": null}, "HSE06 against r²SCAN": {"on_each_member's_sign": {"agree": 2, "disagree": 0}, "on_each_pair's_order": {"agree": 0, "disagree": 0, "too_close_to_tell": 1}, "mean_difference": 0.364, "mean_absolute_difference_as_percent_of_the_mean_size": 32.1, "mean_absolute_difference_in_changes_between_members_as_percent_of_their_mean_size": null}}}, {"quantity": "the change in the gap between the host's band edges, at the undoped lattice, in eV", "methods_and_checks": ["Plane-wave PAW calculations in VASP 6.6.1 (our patched build) of ordered supercells with the undoped lattice, on r²SCAN's structures (with rVV10 in a layered host), with no spin–orbit coupling. Our own script unfolds their bands onto the host's. None of these functionals has the carriers' dynamical screening, which narrows a real doped crystal's gap, and only the hybrid has part of their exchange. The gap's narrowing by carriers missed our check: for Si in β-Ga₂O₃ and Zn in GaAs, HSE06 gave only about 12% of that inferred from measurements, and the meta-GGAs about 5%. For 11 isovalent dopants in tetrahedral hosts and In₂O₃, HSE06's change of gap, with the lattice free, always had the measured sign, and a median error of 0.02 eV, or 18% (15 to 34% in the meta-GGAs). It missed our check on the differences between one host's dopants. The array's shape matters. For 147 dopants in two shapes of cell, scaled to one concentration, r²SCAN's change of gap differed by a median of 0.012 eV (28% of it), and for one in ten by over 0.04 eV, or more than its own size. The edges are the host's own, at Γ and at 0.54 of the way from Γ to K, and each is the mean of any states that the dopant splits, at one k-point of the cell. Its own states, a split-off one or another valley may lie further into the gap."], "members": [{"member": "1% of the Se sites (3.2×10²⁰ cm⁻³)", "r²SCAN": 0.001, "TASK": 0.001, "LAK": 0.0}, {"member": "2.08% of the Se sites (6.7×10²⁰ cm⁻³)", "HSE06": 0.003, "r²SCAN": 0.001, "TASK": 0.001, "LAK": 0.0}, {"member": "6.25% of the Se sites (2.0×10²¹ cm⁻³)", "note": "In TASK a band edge isn't well defined.", "HSE06": 0.005, "r²SCAN": -0.001, "LAK": -0.003}], "agreement": {"margin": 0.01, "all methods": {"on_each_member's_sign": {"agree": 0, "disagree": 0, "too_close_to_tell": 3}, "on_each_pair's_order": {"agree": 0, "disagree": 0, "too_close_to_tell": 3}}, "LAK against r²SCAN": {"on_each_member's_sign": {"agree": 0, "disagree": 0, "too_close_to_tell": 3}, "on_each_pair's_order": {"agree": 0, "disagree": 0, "too_close_to_tell": 3}, "mean_difference": -0.00133, "mean_absolute_difference_as_percent_of_the_mean_size": null, "mean_absolute_difference_in_changes_between_members_as_percent_of_their_mean_size": null}, "TASK against r²SCAN": {"on_each_member's_sign": {"agree": 0, "disagree": 0, "too_close_to_tell": 2}, "on_each_pair's_order": {"agree": 0, "disagree": 0, "too_close_to_tell": 1}, "mean_difference": 0.0, "mean_absolute_difference_as_percent_of_the_mean_size": null, "mean_absolute_difference_in_changes_between_members_as_percent_of_their_mean_size": null}, "HSE06 against r²SCAN": {"on_each_member's_sign": {"agree": 0, "disagree": 0, "too_close_to_tell": 2}, "on_each_pair's_order": {"agree": 0, "disagree": 0, "too_close_to_tell": 1}, "mean_difference": 0.004, "mean_absolute_difference_as_percent_of_the_mean_size": null, "mean_absolute_difference_in_changes_between_members_as_percent_of_their_mean_size": null}}}, {"quantity": "the change in the gap once the lattice is free, in eV", "methods_and_checks": ["Plane-wave PAW calculations in VASP 6.6.1 (our patched build) of ordered supercells with the undoped lattice, on r²SCAN's structures (with rVV10 in a layered host), with no spin–orbit coupling. Our own script unfolds their bands onto the host's. None of these functionals has the carriers' dynamical screening, which narrows a real doped crystal's gap, and only the hybrid has part of their exchange. The gap's narrowing by carriers missed our check: for Si in β-Ga₂O₃ and Zn in GaAs, HSE06 gave only about 12% of that inferred from measurements, and the meta-GGAs about 5%. For 11 isovalent dopants in tetrahedral hosts and In₂O₃, HSE06's change of gap, with the lattice free, always had the measured sign, and a median error of 0.02 eV, or 18% (15 to 34% in the meta-GGAs). It missed our check on the differences between one host's dopants. The array's shape matters. For 147 dopants in two shapes of cell, scaled to one concentration, r²SCAN's change of gap differed by a median of 0.012 eV (28% of it), and for one in ten by over 0.04 eV, or more than its own size. The edges are the host's own, at Γ and at 0.54 of the way from Γ to K, and each is the mean of any states that the dopant splits, at one k-point of the cell. Its own states, a split-off one or another valley may lie further into the gap. To that is added the undoped host's change of gap, in r²SCAN+rVV10, under the strain that would free the doped cell."], "members": [{"member": "1% of the Se sites (3.2×10²⁰ cm⁻³)", "r²SCAN": 0.0, "TASK": 0.0, "LAK": -0.001}, {"member": "2.08% of the Se sites (6.7×10²⁰ cm⁻³)", "HSE06": 0.001, "r²SCAN": -0.001, "TASK": -0.001, "LAK": -0.002}, {"member": "6.25% of the Se sites (2.0×10²¹ cm⁻³)", "note": "In TASK a band edge isn't well defined.", "HSE06": -0.002, "r²SCAN": -0.007, "LAK": -0.009}], "agreement": {"margin": 0.01, "all methods": {"on_each_member's_sign": {"agree": 0, "disagree": 0, "too_close_to_tell": 3}, "on_each_pair's_order": {"agree": 0, "disagree": 0, "too_close_to_tell": 3}}, "LAK against r²SCAN": {"on_each_member's_sign": {"agree": 0, "disagree": 0, "too_close_to_tell": 3}, "on_each_pair's_order": {"agree": 0, "disagree": 0, "too_close_to_tell": 3}, "mean_difference": -0.00133, "mean_absolute_difference_as_percent_of_the_mean_size": null, "mean_absolute_difference_in_changes_between_members_as_percent_of_their_mean_size": null}, "TASK against r²SCAN": {"on_each_member's_sign": {"agree": 0, "disagree": 0, "too_close_to_tell": 2}, "on_each_pair's_order": {"agree": 0, "disagree": 0, "too_close_to_tell": 1}, "mean_difference": 0.0, "mean_absolute_difference_as_percent_of_the_mean_size": null, "mean_absolute_difference_in_changes_between_members_as_percent_of_their_mean_size": null}, "HSE06 against r²SCAN": {"on_each_member's_sign": {"agree": 0, "disagree": 0, "too_close_to_tell": 2}, "on_each_pair's_order": {"agree": 0, "disagree": 0, "too_close_to_tell": 1}, "mean_difference": 0.0035, "mean_absolute_difference_as_percent_of_the_mean_size": null, "mean_absolute_difference_in_changes_between_members_as_percent_of_their_mean_size": null}}}, {"quantity": "the lattice's mean linear strain over the dopants' density, in Å³", "methods_and_checks": ["r²SCAN+rVV10 in VASP 6.6.1 (our patched build): the stress of an ordered supercell, relaxed at the undoped lattice, over the host's stiffness. Against measured lattices, for 17 dopants in Si, Ge, diamond, GaAs, GaSb and two oxides, the median error in the strain over the dopants' density was 0.25 Å³, or 9%, with every sign right, which passed our check. In those oxides, Nb's in SrTiO₃ was 1% too large, and Sn's in In₂O₃ 37% too small. It has no layered host."], "members": [{"member": "1% of the Se sites (3.2×10²⁰ cm⁻³)", "r²SCAN+rVV10": -1.14}, {"member": "2.08% of the Se sites (6.7×10²⁰ cm⁻³)", "r²SCAN+rVV10": -1.15}, {"member": "6.25% of the Se sites (2.0×10²¹ cm⁻³)", "note": "In TASK a band edge isn't well defined.", "r²SCAN+rVV10": -1.2}]}, {"quantity": "the strain across c over the dopants' density, in Å³", "methods_and_checks": ["r²SCAN+rVV10 in VASP 6.6.1 (our patched build): the stress of an ordered supercell, relaxed at the undoped lattice, over the host's stiffness. Against measured lattices, for 17 dopants in Si, Ge, diamond, GaAs, GaSb and two oxides, the median error in the strain over the dopants' density was 0.25 Å³, or 9%, with every sign right, which passed our check. In those oxides, Nb's in SrTiO₃ was 1% too large, and Sn's in In₂O₃ 37% too small. It has no layered host."], "members": [{"member": "1% of the Se sites (3.2×10²⁰ cm⁻³)", "r²SCAN+rVV10": -1.32}, {"member": "2.08% of the Se sites (6.7×10²⁰ cm⁻³)", "r²SCAN+rVV10": -1.32}, {"member": "6.25% of the Se sites (2.0×10²¹ cm⁻³)", "note": "In TASK a band edge isn't well defined.", "r²SCAN+rVV10": -1.32}]}, {"quantity": "the strain along c over the dopants' density, in Å³", "methods_and_checks": ["r²SCAN+rVV10 in VASP 6.6.1 (our patched build): the stress of an ordered supercell, relaxed at the undoped lattice, over the host's stiffness. Against measured lattices, for 17 dopants in Si, Ge, diamond, GaAs, GaSb and two oxides, the median error in the strain over the dopants' density was 0.25 Å³, or 9%, with every sign right, which passed our check. In those oxides, Nb's in SrTiO₃ was 1% too large, and Sn's in In₂O₃ 37% too small. It has no layered host."], "members": [{"member": "1% of the Se sites (3.2×10²⁰ cm⁻³)", "r²SCAN+rVV10": -0.8}, {"member": "2.08% of the Se sites (6.7×10²⁰ cm⁻³)", "r²SCAN+rVV10": -0.83}, {"member": "6.25% of the Se sites (2.0×10²¹ cm⁻³)", "note": "In TASK a band edge isn't well defined.", "r²SCAN+rVV10": -0.95}]}]}